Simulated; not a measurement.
{"formula": "MgCu4Si2", "space_group": "R-3m", "property": "optical response and colour of a metal", "method": {"name": "r²SCAN", "program": "dft", "known_error": "In our tests on 21 metals, its reflectance near 633 nm missed the measured one by 4 percentage points in the median, but by 19 to 28 in copper, TiN and AuAl₂, and in an earlier test by 38 in VN."}, "notes": ["The spectrum is that of independent particles, without local fields or spin–orbit coupling. The free electrons' damping isn't calculated, but taken as 0.1 eV. The transitions between bands are smeared by 0.1 eV, and their lifetimes, which would smooth peaks and dips, are left out.", "A reflectance is a flat surface's at normal incidence, and the colour is that of its mirror reflection in daylight. They and ε are means over polarisations. The film is free-standing and has that mean ε, and the sunlight is AM1.5G. The sphere is far smaller than the wavelength, and a value for a range is a mean over photon energy. The dip is the lowest clear local minimum from 390 to 750 nm, and its place is only rough.", "r²SCAN puts the filled d bands of Cu too high, so any transitions from them begin too low, in a true metal by some tenths of an eV.", "The lowest plasmon is taken as the first energy at which ε₁ rises through zero with an ε₂ under 2, or under 5 if that zero is sharp. The strongest peak of energy loss can lie far higher. Over 8 eV ε₁ often grazes zero, so the plasmon can be many eV wide, and another zero could have counted. Its energy hasn't been tested against measurement."], "values": {"unscreened_plasma_energy_of_free_electrons_eV": 7.01, "least_unscreened_plasma_energy_over_polarisations_eV": 6.51, "polarisation_of_plasmon_and_onset": "across c", "lowest_plasmon_eV": 16.35, "interband_onset_eV": null, "reflectance_percent": {"450 nm": 53, "550 nm": 51, "633 nm": 49, "650 nm": 50}, "permittivity_at_633_nm": {"ε1": -0.8, "ε2": 16}, "dip_in_reflectance": {"wavelength_nm": 740, "reflectance_percent": 42}, "interband_ε2": {"0.5 eV": 21, "0.75 eV": 7.8, "1 eV": 6.5, "1.25 eV": 5.9, "1.5 eV": 7.2, "2 eV": 15, "3 eV": 15, "5 eV": 5.9}, "plasmonic_quality_−ε1/ε2_at_633_nm": 0.05, "colour_CIELAB": {"L*": 77, "a*": -4, "b*": -2, "C*": 4}, "sunlight_absorbed_by_an_opaque_piece_percent": 36, "daylight_through_a_10_nm_film_percent": 25, "width_of_hyperbolic_range_eV": 0.0, "absorption_of_a_small_sphere_in_water_um2_per_um3": {"400 to 700 nm": 16, "700 to 1350 nm": 8.3}, "mean_interband_ε2_from_800_to_2500_nm": 7.9}, "structure": {"cell": {"a": 4.025, "c": 20.671}, "sites": [["Mg", "3a", 0, 0, 0], ["Cu", "6c", 0, 0, 0.1304], ["Cu", "6c", 0, 0, 0.4068], ["Si", "6c", 0, 0, 0.2468]], "relaxed_in": "r²SCAN", "starting_structure": "a calculated one from the Alexandria database"}, "ground_state": {"method": "r²SCAN", "program": "dft", "energy_above_hull_meV_per_atom": 96, "magnetic_order": "none"}, "notes_on_the_results": {"notes": ["The free electrons' plasma energy is 7.01 eV (7.3 across c and 6.5 along c). The plasmon is given for light polarised across c, where the crystal conducts best. That polarisation's ε₁ first rises through zero at 1.68 eV, but with an ε₂ of 8.8 that is too damped to count as a plasmon. The lowest zero that is sharp, or has little loss, is the plasmon at 16.35 eV.", "Up to 8 eV, the mean ε₂ of the transitions between bands has a local peak of 20 at 2.4 eV. For light polarised across c, the ε₂ of the transitions between bands is already over 1 at 0.3 eV, the lowest energy that is looked at, so no onset is given. A clear window, in which it stays under 1 just above the plasmon, is looked for only where the plasmon lies under 5 eV.", "At 633 nm, by axis, ε is 1.4 + 13i across c and −5.2 + 22i along c. Depending on the polarisation, it reflects 44% across c and 60% along c, a contrast of 16 points.", "Between 0.5 and 5 eV, a small sphere of it in water absorbs with its most prominent peak at 1.59 eV, where its cross-section for each volume is 19 μm² per μm³ and ε is −4.0 + 7.2i for the polarisation that absorbs most. By 5 eV that cross-section has risen further, to 88. The sphere's plasmon needs ε₁ near −3.5 and a small ε₂.", "From 1.84 eV to 2.45 eV, ε₁ is negative for one polarisation and positive for another, and that is the widest of several such stretches. But to count as hyperbolic it has to be larger in size than ε₂ in both, and no such range is 0.05 eV wide. Within that stretch it comes nearest at 2.03 eV, where ε is 2.9 + 13i across c and −4.5 + 20i along c."]}, "run_times": {"this_property": ["r²SCAN single point with independent-particle optics (7 atoms, 784 k-points, 79 bands, k·p interpolation between the k-points): 50 s on 4 vCPUs (AMD EPYC)."]}}